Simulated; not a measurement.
{"series": "BCl2* → BCl* + Cl* on Ru(0001)", "what_changes": "the layer that covers the face", "about": "These values are gathered from the members' own records, and the series may have further members that aren't given here. A pair of members is compared in the methods that have both. The methods disagree on it if two put it in opposite orders, each by more than any stated margin, and it's otherwise too close to tell if one is within that margin. Signs are counted likewise. A percentage is null where the mean size is within the margin. Agreement between methods doesn't show that they're right.", "quantities": [{"quantity": "the top above the reactants, in eV", "methods_and_checks": ["Plane-wave PAW DFT. rev-vdW-DF2 made the structures and vibrations, from starts that learned potentials proposed, and r²SCAN+rVV10, optB88-vdW and RPBE are single points on those structures. optB88-vdW is close kin to rev-vdW-DF2, so their agreement shows little. RPBE has no dispersion, so it binds large fragments too weakly, to the slab and to each other. A star marks what is adsorbed. Energies are electronic, with no zero-point energy unless they say so. PET-MAD ran with D3 dispersion. A covered cell keeps its whole layer, and no barrier to getting through that is counted. Against 15 barriers of small molecules on Ru, Rh, Ir and NiAl, derived from measurements (three are those of functionals that match molecular beams, one of them RPBE), the mean absolute error was 0.41 eV (46% of the mean size) in rev-vdW-DF2, 0.50 (55%) in r²SCAN+rVV10, 0.35 (39%) in optB88-vdW and 0.16 (18%) in RPBE. On average rev-vdW-DF2 put the 7 from the gas 0.56 eV (77%) too low, the 5 splittings on the surface 0.29 eV (31%) too low and the 3 recombinations 0.28 eV (22%) too high. In rev-vdW-DF2, 29 differences between them of over 0.2 eV (0.87 on average) were 58% off, and 86% had the right sign. So rev-vdW-DF2 missed our pass mark (0.2 eV and 25%, with differences under 50% off and 85% right in sign). RPBE met it. Trends between faces are barely tested. No measured case had a halogen, a precursor or a large ligand, or was on Mo or a silicide. That check is of clean faces. Among spectators only two values were checked, water's binding among O on Ru and CO's barrier to burning among O on Rh (with 0.44 of a layer, against the measured 0.5), and the mean absolute error was 0.18 eV (20% of the mean size) in rev-vdW-DF2, 0.33 (37%) in r²SCAN+rVV10, 0.18 (21%) in optB88-vdW and 0.27 (30%) in RPBE. These are too few for a pass."], "members": [{"member": "none", "rev-vdW-DF2": 0.03, "r²SCAN+rVV10": 0.03, "optB88-vdW": 0.04, "RPBE": 0.08}, {"member": "B*, 24 in the cell, or 23.6 a nm²", "note": "Its own record lists doubts. ", "r²SCAN+rVV10": 0.6, "optB88-vdW": 0.6, "RPBE": 0.53}]}]}